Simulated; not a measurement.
{"material": "amorphous Zr₆₀B₂₆Ta₁₄", "family": "amorphous metals", "design": {"base": "Zr", "second": "B", "second_percent": 26, "third": "Ta", "third_percent": 14, "fourth": null, "fourth_percent": 0}, "nominal_atomic_percent": {"B": 26.0, "Ta": 14.0, "Zr": 60.0}, "method": "One cell of this glass, which learned potentials quenched from the melt and DFT then relaxed. One cell's values scatter about the glass's. So fast a quench leaves more disorder than a real glass has, and the composition may really crystallise or unmix. VASP then calculated the cells in r²SCAN at one k-point, without spin. A cell counts as relaxed if no force is over 0.15 eV/Å. For the moduli, our DFT code relaxed the atoms of this cell further, to a tolerance of 0.01 eV/Å, in r²SCAN at one k-point, at VASP's volume and with spin treated as in VASP. Atoms moved by up to 0.81 Å, so the moduli are of a slightly different structure from the other values'. Our DFT code then relaxed the atoms again under each of six strains, at ±1%. A cell gives no moduli if an atom then moves by over 0.15 Å. One k-point is coarse for a metal, so a finer mesh could move the moduli either way. The moduli are Voigt's averages, an upper bound. Neighbours are counted within the mean of their solid-angle shells (but within 0.4 Å of the sum of their covalent radii for a pair of B or P with B, Si, P or Ge), and their means are over the atoms. The mean bond length averages each kind of bond's median. The formation energy is from the elements' crystals and molecules, whose runs had their own cutoff and k-meshes, with no correction.", "check_against_measurements": {"summary": "Against measurements on amorphous metals, this method's mean error, and its root-mean-square error in a change, were: density 3% high and 9% (31 cases); Young's modulus 9% low and 17% (58 cases, and 2 with no value). Over amorphous materials of all sorts, they were 1% high and 2% for 50 bond lengths, and 1% high and 13% for 53 coordination numbers. No formation energy or thermal conductivity was compared. Magnetisations were compared almost only for alloys rich in Fe, Co and Ni. The spins start parallel, so a dilute alloy can keep a moment here and really be no ferromagnet, as Co₄₅Y₅₅ did, with 0.12 T. Moduli for which DFT relaxed the atoms under strain, as here, weren't compared with measurements. In those that were, a learned potential proposed how the atoms shift, which relaxes them less fully, and so gives stiffer values. So this record's method is probably further below measured moduli, on average, than that comparison shows.", "properties": {"density": {"bar": "missed, with an error in a change of 9%, against a bar of 5.5% and 80% for predicting no change", "least_change_taken_as_resolved": "10%"}, "Young's modulus": {"bar": "unchecked", "least_change_taken_as_resolved": "22%"}}}, "atoms_in_the_cell": {"B": 26, "Ta": 14, "Zr": 60}, "density_g_per_cm3": 7.604, "youngs_modulus_gpa": 84.255, "mean_coordination": 11.6, "mean_bond_length_angstrom": 2.923, "formation_energy_ev_per_atom": -0.144, "bulk_modulus_gpa": 112.36, "shear_modulus_gpa": 30.638, "failures": [], "structure_from_the_learned_potential": {"cubic_cell_side_angstrom": 12.227, "positions_angstrom": {"B": [[11.687, 3.114, 10.056], [9.088, 8.979, 1.133], [0.722, 0.13, 11.765], [6.038, 10.59, 5.359], [8.872, 4.536, 0.798], [8.163, 3.705, 6.782], [4.514, 6.706, 2.868], [11.28, 6.06, 2.344], [1.401, 7.21, 0.507], [5.941, 3.411, 11.749], [1.154, 6.577, 6.968], [9.263, 7.99, 7.235], [6.849, 1.287, 9.726], [2.181, 2.913, 7.834], [7.904, 5.591, 1.746], [5.773, 7.76, 11.597], [0.36, 1.41, 3.145], [7.69, 7.365, 7.452], [4.192, 7.418, 8.153], [2.798, 10.487, 8.826], [6.966, 4.695, 6.06], [0.554, 8.267, 6.622], [0.128, 6.137, 1.037], [4.573, 0.367, 1.436], [2.805, 3.25, 2.319], [2.2, 7.119, 11.183]], "Ta": [[3.864, 7.453, 0.67], [7.89, 8.855, 11.263], [5.744, 6.688, 6.503], [9.27, 7.31, 3.216], [12.111, 12.192, 4.831], [11.308, 6.726, 7.707], [9.646, 4.6, 3.006], [1.135, 9.637, 4.313], [2.607, 0.733, 2.693], [1.253, 10.51, 6.91], [6.213, 7.673, 9.237], [0.959, 1.987, 0.947], [6.174, 0.949, 11.947], [3.932, 2.438, 0.437]], "Zr": [[3.969, 9.025, 10.4], [0.554, 4.388, 6.328], [5.134, 3.173, 6.393], [8.717, 12.019, 5.044], [3.037, 0.554, 7.933], [6.043, 0.265, 6.704], [1.699, 2.247, 10.37], [0.009, 1.787, 7.907], [4.856, 2.219, 3.443], [1.858, 8.033, 8.753], [10.286, 1.655, 2.402], [6.822, 7.954, 1.718], [11.993, 6.703, 4.701], [2.839, 7.633, 5.776], [3.562, 11.498, 5.016], [7.826, 9.877, 7.906], [3.163, 12.111, 11.659], [5.625, 10.296, 0.258], [10.546, 11.732, 7.491], [6.946, 4.727, 8.537], [7.278, 2.974, 1.583], [10.523, 2.578, 5.418], [4.838, 2.57, 9.621], [11.178, 4.1, 0.072], [2.106, 2.159, 5.252], [6.235, 11.575, 3.113], [0.418, 3.985, 3.014], [0.249, 11.508, 1.791], [1.487, 9.473, 11.868], [7.606, 8.719, 5.21], [7.74, 2.719, 4.668], [6.603, 5.624, 3.847], [11.839, 8.465, 1.904], [10.645, 9.22, 5.645], [8.426, 11.631, 0.811], [8.407, 1.657, 7.909], [8.342, 2.841, 10.958], [4.878, 4.877, 1.484], [10.901, 1.107, 11.101], [0.982, 4.932, 9.306], [10.991, 9.266, 8.723], [7.119, 5.629, 11.601], [3.349, 4.899, 4.278], [10.121, 4.11, 8.576], [8.498, 11.729, 10.142], [9.07, 6.958, 9.443], [3.219, 10.142, 2.064], [5.497, 11.523, 9.552], [10.677, 10.066, 11.791], [3.421, 5.085, 7.622], [11.971, 7.072, 10.936], [4.916, 8.748, 4.056], [9.065, 5.834, 5.968], [4.217, 5.74, 10.486], [2.041, 7.021, 2.771], [4.563, 9.689, 7.258], [9.71, 6.792, 0.508], [2.026, 4.828, 0.283], [0.71, 11.411, 9.625], [9.735, 10.321, 2.994]]}}, "structure_relaxed_by_dft": {"cubic_cell_side_angstrom": 12.186, "positions_angstrom": {"B": [[11.86, 3.102, 10.332], [8.251, 9.649, 0.653], [0.703, 12.128, 11.836], [5.994, 10.6, 5.21], [8.817, 4.658, 0.824], [8.5, 3.701, 6.778], [4.464, 6.671, 2.911], [11.247, 6.044, 2.38], [1.393, 7.145, 0.475], [5.856, 3.437, 11.695], [1.246, 6.574, 6.963], [9.314, 7.979, 7.271], [6.821, 1.202, 9.785], [2.422, 2.94, 7.802], [7.79, 5.64, 1.784], [5.694, 7.633, 11.493], [0.338, 1.45, 3.136], [7.75, 7.323, 7.479], [4.151, 7.535, 7.927], [2.915, 10.517, 8.796], [7.073, 4.543, 6.076], [0.643, 8.248, 6.551], [0.109, 6.142, 1.062], [4.474, 0.163, 1.369], [2.741, 3.126, 2.313], [2.164, 7.116, 11.117]], "Ta": [[3.789, 7.4, 0.635], [7.64, 8.773, 10.94], [5.847, 6.573, 6.414], [9.077, 7.166, 3.386], [12.109, 0.072, 4.902], [11.333, 6.709, 7.66], [9.612, 4.637, 3.01], [1.14, 9.635, 4.264], [2.465, 0.587, 2.539], [1.235, 10.522, 6.884], [6.101, 7.451, 9.071], [0.811, 1.958, 0.878], [6.093, 0.99, 12.019], [3.826, 2.402, 0.393]], "Zr": [[3.96, 8.95, 10.353], [0.871, 4.345, 6.31], [4.915, 3.266, 6.309], [8.833, 12.024, 4.912], [3.045, 0.522, 7.836], [5.948, 0.348, 6.508], [1.847, 2.208, 10.257], [0.21, 1.725, 7.823], [4.807, 2.126, 3.343], [1.835, 8.092, 8.711], [10.243, 1.896, 2.52], [6.689, 7.836, 1.671], [11.957, 6.679, 4.741], [2.905, 7.617, 5.689], [3.522, 11.375, 4.845], [7.869, 9.849, 8.006], [3.194, 12.016, 11.44], [5.711, 10.307, 0.249], [10.513, 11.741, 7.503], [6.998, 4.634, 8.454], [7.283, 3.057, 1.583], [10.546, 2.671, 5.551], [4.86, 2.536, 9.544], [11.028, 4.209, 0.137], [2.16, 2.053, 5.063], [6.324, 11.525, 3.011], [0.403, 3.995, 2.99], [12.048, 11.528, 1.955], [1.463, 9.51, 12.011], [7.677, 8.788, 5.345], [7.645, 2.583, 4.816], [6.471, 5.39, 3.865], [11.84, 8.42, 2.011], [10.689, 9.257, 5.649], [8.561, 12.17, 0.913], [8.314, 1.627, 7.957], [8.282, 2.737, 10.971], [4.802, 4.814, 1.463], [10.907, 1.016, 10.958], [1.07, 4.995, 9.293], [10.903, 9.3, 8.76], [7.131, 5.594, 11.53], [3.285, 4.812, 4.191], [10.25, 4.001, 8.651], [8.444, 11.666, 10.247], [9.134, 6.853, 9.46], [3.295, 9.951, 2.076], [5.468, 11.442, 9.472], [10.539, 9.998, 11.872], [3.559, 5.201, 7.748], [11.913, 7.111, 10.922], [5.084, 8.67, 4.051], [9.039, 5.83, 5.987], [4.174, 5.551, 10.592], [1.969, 6.937, 2.759], [4.593, 9.716, 7.151], [9.575, 7.022, 0.632], [1.929, 4.734, 0.289], [0.777, 11.298, 9.62], [9.395, 9.924, 2.795]]}}, "run_times": ["tight r²SCAN relaxation in our DFT code, 6 runs (100 atoms): 26 to 118 s each on 16 vCPUs (AMD EPYC).", "r²SCAN relaxations in our DFT code at a strain of each sign, 14 runs (100 atoms): 63 to 194 s each on 16 vCPUs (AMD EPYC, Intel Xeon)."]}